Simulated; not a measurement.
{"formula": "CaZn10Al2", "space_group": "Fmmm", "property": "relaxed structure and formation energy", "method": {"name": "r²SCAN", "program": "dft", "known_error": "On alloys and other crystals with few anions or none in our tests, it missed measured formation enthalpies by 0.05 eV per atom and volumes by 1.5% on average. Its competing phases and elements may have used any of our builds. Put on one zero, their energies agreed within 0.13 meV per atom in nine of ten, but about one magnetic run in fifty ended in another state."}, "notes": ["A learned potential took the relaxation's first steps, and DFT finished it. No distortion of lower symmetry was looked for, except any that an order of spins or orbitals brings, so the crystal may be unstable against one.", "The hull is built from a list of measured and predicted phases of these elements, in the same method. Most of those were relaxed by a learned potential and then loosely by DFT, which in a few left the potential's cell as it was.", "The states at the Fermi level are averaged over about 0.1 eV.", "A label such as Zn1 counts that element's sites, in the structure's order.", "The formation energy is relative to fcc Ca, hcp Zn and fcc Al.", "Our list of phases has no other structure of this formula, so none was compared."], "values": {"formation_energy_eV_per_atom": -0.138, "energy_above_hull_meV_per_atom": 50, "cohesive_energy_eV_per_atom": 1.98, "band_gap_eV": 0.0, "states_at_fermi_level_per_eV_per_atom": 0.22, "unenhanced_sommerfeld_coefficient_mJ_per_K2_per_mol_of_atoms": 0.52, "density_g_per_cm3": 6.07, "volume_Å3_per_atom": 15.74, "magnetic_order": "none", "dimensions_of_bonding": 3, "is_polar": false, "nearest_neighbours_Å": {"Zn–Zn": 2.55, "Zn–Al": 2.6, "Ca–Zn": 3.12}, "neighbours": {"Ca": "16 Zn (4 at 3.12, 8 at 3.29 and 4 at 3.37 Å) and 4 Al at 3.38 Å", "Zn1": "10 Zn (4 at 2.55, 2 at 2.65 and 4 at 2.72 Å) and 2 Ca at 3.37 Å [icosahedron]", "Zn2": "8 Zn at 2.55 to 2.90 Å, 2 Al at 2.60 Å and 2 Ca at 3.29 Å [distorted icosahedron]", "Zn3": "11 Zn at 2.55 to 3.22 Å, 2 Al at 2.73 Å and 1 Ca at 3.12 Å", "Al": "8 Zn (4 at 2.60 and 4 at 2.73 Å), 2 Al at 2.65 Å and 2 Ca at 3.38 Å [icosahedron]"}, "lowest_mixture_of_other_formulas": [{"formula": "Ca4Zn51", "space_group": "R-3", "share_of_atoms": 0.787, "formation_energy_eV_per_atom": -0.196, "structure_is_from": "the Materials Project"}, {"formula": "Al", "share_of_atoms": 0.115}, {"formula": "CaZn2Al2", "space_group": "I4/mmm", "share_of_atoms": 0.098, "formation_energy_eV_per_atom": -0.338, "structure_is_from": "the Materials Project"}], "energy_above_that_mixture_meV_per_atom": 50}, "structure": {"cell": {"a": 5.3, "b": 12.409, "c": 12.443}, "sites": [["Ca", "4a", 0, 0, 0], ["Zn", "8e", 0.25, 0.25, 0], ["Zn", "16m", 0, 0.1124, 0.391], ["Zn", "16m", 0, 0.1779, 0.1768], ["Al", "8d", 0.25, 0, 0.25]], "relaxed_in": "r²SCAN", "before_relaxation": {"source": "a calculated one from the Alexandria database", "space_group": "Fmmm", "cell": {"a": 5.353, "b": 12.627, "c": 12.665}, "sites": [["Ca", "4a", 0, 0, 0], ["Zn", "8e", 0.25, 0.25, 0], ["Zn", "16m", 0, 0.1116, 0.3914], ["Zn", "16m", 0, 0.1779, 0.1768], ["Al", "8d", 0.25, 0, 0.25]]}}, "notes_on_the_results": {"notes": ["The relaxed crystal is itself among the listed phases, one from Alexandria.", "No lower state came from starting with parallel spins."]}, "run_times": {"relaxation_and_ground_state": ["The learned potential PET-MAD, first guess at the structure, which DFT may not use (13 atoms): 17 s on 4 vCPUs (Intel Xeon).", "r²SCAN single point, 4 runs (13 atoms): from 8 s (160 k-points, light settings) to 27 s (160 k-points, spin-polarised, light settings) on 4 vCPUs (Intel Xeon), summing to 60 s.", "r²SCAN single point (13 atoms, 500 k-points): 13 s on 16 vCPUs (AMD EPYC).", "r²SCAN relaxation (13 atoms, 180 k-points, 5 steps): 18 s on 4 vCPUs (AMD EPYC 9R45).", "r²SCAN single point with band energies (13 atoms, 256 k-points, bands at 223 k-points): 54 s on 4 vCPUs (AMD EPYC).", "Together these used 13 vCPU-minutes."]}}